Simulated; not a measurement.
{"material": "Al0.67Sc0.33N with Ca on 18.8% of the cation sites and compensating vacancies on 6.25% of the N sites, stress-free", "series": ["Wurtzites with 9 Ca on cation sites and 3 anion vacancies, in a cell of 48 formula units, stress-free: the host changes", "Al0.67Sc0.33N with 9 X on cation sites and 3 anion vacancies, in a cell of 48 formula units, stress-free: the element X changes", "Al0.67Sc0.33N with 3n Ca on cation sites and n anion vacancies, in a cell of 48 formula units, stress-free: the number n changes"], "method": "Plane-wave PAW DFT in our DFT code, with static nuclei, in a neutral periodic cell of 48 formula units, Al23Sc16Ca9N45. Structures were searched with the learned potential PET-MAD, which also proposed the steps, and relaxed on r²SCAN+rVV10's forces at the k-point (¼, ¼, ¼). Values in r²SCAN, PBEsol and LDA are each relaxed again in that functional, on its own lattice, and HSE06's are single points on the r²SCAN+rVV10 structures. Energies, gaps and charges are taken on four k-points that include Γ, after a search for lower electronic states, which also tries spin in the main method, and in the others if the gap is narrow. A gap is between the last filled and the first empty level there, a defect's included. The smooth cutoff is centred at 570 eV, or 510 eV in HSE06. The cell's size and c/a are free, and it keeps its hexagonal shape. The cations are in one fixed quasi-random arrangement. Coordinations are Hoppe's effective ones, with their weighted bond lengths. The dopants' and vacancies' sites aren't searched again in the reversed state, so it can differ in energy.", "known_errors": ["The checks against measurements give mean differences, for r²SCAN+rVV10 unless another method is named. Our marks were set beforehand. A value's is in brackets, and changes between compositions or stresses have to be within 50% of their size, with 80% going the right way.", "The polarisation, against the remanent one of AlScN, AlBN, AlYN, AlGdN, GaScN and ZnMgO films: 7% off on 15 values (mark 10%); the changes are 37% off; 6 of 6 go the right way. This met our marks.", "The steepest slope of a uniform reversal's energy against its polarisation, in stress-free cells, against alloy films' coercive fields: 4.0 times as large on 9 values (mark 50%). This missed our marks. In clamped AlScN it's 6 times. Films switch by nuclei and moving walls.", "That slope's relative changes, against those of coercive fields: the changes are 39% off; 12 of 14 go the right way. This met our marks.", "Barriers have no measured values. Other dopants weren't checked, nor the effects of vacancies.", "VASP's r²SCAN+rVV10 differs by 1% on 6 barriers (of 228 meV per formula unit on average).", "In undoped crystals, on 24 barriers (of 409 meV per formula unit on average), the differences from the RPA are 3% for r²SCAN+rVV10, 4% for r²SCAN, 8% for PBEsol, 4% for LDA and 2% for HSE06.", "The free path is searched twice, the second time harder, and the lower sound one is kept. ", "Our DFT code warns that the Berry phases' mesh is coarse, but 2×2×4 k-points changed 7 polarisations by 0.2% at most.", "Another quasi-random arrangement of the dopants changed 12 uniform barriers by 4% on average, and 19 meV per formula unit at most."], "doubts": ["Some of these results are doubtful; see the notes after them."], "starting_state": {"r²SCAN+rVV10": {"a_A": 3.445, "c_A": 4.827, "c_over_a": 1.401, "mean_u": 0.4542, "least_and_most_buckling_of_a_column_A": [-0.45, 0.57], "volume_per_cation_site_A3": 24.81, "by_element": {"Al": {"coordination": 3.8, "bond_A": 1.909, "bader_charge_e": 2.47}, "Sc": {"coordination": 4.1, "bond_A": 2.115, "bader_charge_e": 1.86}, "Ca": {"coordination": 3.8, "bond_A": 2.326, "bader_charge_e": 1.42}, "N": {"coordination": 3.5, "bond_A": 1.982, "bader_charge_e": -2.21}}}, "gap_eV": {"r²SCAN+rVV10": 1.59, "HSE06": 2.22}}, "uniform_reversal": {"by the layered hexagonal structure": {"motion": "Each buckled layer flattens, and buckles the other way.", "no_band_to_a_reversed_state": "In r²SCAN+rVV10 the reversed state had 14 of its 24 columns turn back. It ended with a mean buckling of -0.22 Å the reversed way, 9 columns flat, and its atoms 0.21 Å rms sideways from their sites."}}, "notes_on_the_results": {"doubts": ["In r²SCAN, the wurtzite phase had 2 of its 24 columns turn over. It ended with a mean buckling of 0.23 Å, 8 columns flat, and its atoms 0.21 Å rms sideways from their sites.", "In PBEsol, the wurtzite phase had 1 of its 24 columns turn over. It ended with a mean buckling of 0.2 Å, 9 columns flat, and its atoms 0.20 Å rms sideways from their sites.", "In LDA, the wurtzite phase had 1 of its 24 columns turn over. It ended with a mean buckling of 0.18 Å, 9 columns flat, and its atoms 0.20 Å rms sideways from their sites."]}, "run_times": ["one route's r²SCAN+rVV10 relaxations and elastic bands in our DFT code, with starts and steps from PET-MAD (93 atoms): 513 s on 8 vCPUs (Intel Xeon).", "r²SCAN+rVV10 single points in our DFT code, with a search for lower electronic states and Bader charges (93 atoms): 1,684 s on 8 vCPUs (Intel Xeon).", "the phases, bands and saddle relaxed again in r²SCAN, in our DFT code, with steps from PET-MAD (93 atoms): 447 s on 8 vCPUs (Intel Xeon).", "r²SCAN single points in our DFT code, with a search for lower electronic states (93 atoms): 238 s on 8 vCPUs (Intel Xeon).", "the phases, bands and saddle relaxed again in PBEsol, in our DFT code, with steps from PET-MAD (93 atoms): 422 s on 8 vCPUs (Intel Xeon).", "PBEsol single points in our DFT code, with a search for lower electronic states (93 atoms): 414 s on 8 vCPUs (Intel Xeon).", "the phases, bands and saddle relaxed again in LDA, in our DFT code, with steps from PET-MAD (93 atoms): 274 s on 8 vCPUs (Intel Xeon).", "LDA single points in our DFT code, with a search for lower electronic states (93 atoms): 127 s on 8 vCPUs (AMD EPYC).", "HSE06 single points in our DFT code, with a search for lower electronic states (93 atoms): 3,336 s on 16 vCPUs (Intel Xeon)."]}